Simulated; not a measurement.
{"formula": "Ti2V2Zn", "space_group": "I4/mmm", "property": "optical response and colour of a metal", "method": {"name": "r²SCAN", "program": "dft", "known_error": "In our tests on 21 metals, its reflectance near 633 nm missed the measured one by 4 percentage points in the median, but by 19 to 28 in copper, TiN and AuAl₂, and in an earlier test by 38 in VN."}, "notes": ["The spectrum is that of independent particles, without local fields or spin–orbit coupling. The free electrons' damping isn't calculated, but taken as 0.1 eV. The transitions between bands are smeared by 0.1 eV, and their lifetimes, which would smooth peaks and dips, are left out.", "A reflectance is a flat surface's at normal incidence, and the colour is that of its mirror reflection in daylight. They and ε are means over polarisations. The film is free-standing and has that mean ε, and the sunlight is AM1.5G. The sphere is far smaller than the wavelength, and a value for a range is a mean over photon energy. The dip is the lowest clear local minimum from 390 to 750 nm, and its place is only rough.", "These are the figures of the magnetic order that is given, and can change much with that order. The plasma energy and colour can be far off if the moments are false. Its magnetic order, with its orbitals, has less symmetry than the structure, and so adds to any difference between polarisations. Domains, or warmth, would average that part out.", "The lowest plasmon is taken as the first energy at which ε₁ rises through zero with an ε₂ under 2, or under 5 if that zero is sharp. The strongest peak of energy loss can lie far higher. Over 8 eV ε₁ often grazes zero, so the plasmon can be many eV wide, and another zero could have counted. Its energy hasn't been tested against measurement.", "The remaining notes are on the crystal's structure and ground state.", "r²SCAN can give a metal moments that are too large, or that the real one lacks, and can choose the wrong order."], "caution": "The crystal's structure or ground state is in some doubt; see the notes after the results.", "structure": {"cell": {"a": 3.115, "c": 15.575}, "sites": [["Ti", "4e", 0, 0, 0.3959], ["V", "4e", 0, 0, 0.2054], ["Zn", "2a", 0, 0, 0]], "relaxed_in": "r²SCAN", "starting_structure": "a guess, made by putting other elements into another crystal's structure, and relaxing or resizing it with learned potentials"}, "values": {"unscreened_plasma_energy_of_free_electrons_eV": 3.03, "polarisation_of_plasmon_and_onset": "across c", "lowest_plasmon_eV": 17.27, "interband_onset_eV": null, "reflectance_percent": {"450 nm": 52, "550 nm": 52, "633 nm": 52, "650 nm": 52}, "permittivity_at_633_nm": {"ε1": 5.0, "ε2": 22}, "dip_in_reflectance": {"wavelength_nm": 420, "reflectance_percent": 51}, "interband_ε2": {"0.5 eV": 60, "0.75 eV": 37, "1 eV": 33, "1.25 eV": 31, "1.5 eV": 26, "2 eV": 22, "3 eV": 19, "5 eV": 6.3}, "colour_CIELAB": {"L*": 77, "a*": -1, "b*": 0, "C*": 1}, "sunlight_absorbed_by_an_opaque_piece_percent": 43, "daylight_through_a_10_nm_film_percent": 20, "width_of_hyperbolic_range_eV": null, "absorption_of_a_small_sphere_in_water_um2_per_um3": {"400 to 700 nm": 12, "700 to 1350 nm": 4.9}, "mean_interband_ε2_from_800_to_2500_nm": 35}, "ground_state": {"method": "r²SCAN", "program": "dft", "energy_above_hull_meV_per_atom": 13, "magnetic_order": "antiferromagnetic"}, "notes_on_the_results": {"notes": ["The free electrons' plasma energy is 3.03 eV (3.4 across c and 2.1 along c). The plasmon is given for light polarised across c, where the crystal conducts best. That polarisation's ε₁ first rises through zero at 0.98 eV, but with an ε₂ of 33 that is too damped to count as a plasmon. The lowest zero that is sharp, or has little loss, is the plasmon at 17.27 eV.", "Up to 8 eV, the mean ε₂ of the transitions between bands has a local peak of 7.7 at 6.6 eV. For light polarised across c, the ε₂ of the transitions between bands is already over 1 at 0.3 eV, the lowest energy that is looked at, so no onset is given. A clear window, in which it stays under 1 just above the plasmon, is looked for only where the plasmon lies under 5 eV.", "At 633 nm, depending on the polarisation, the reflectance runs from 49 to 54%, a contrast of 5 points.", "The absorption of a small sphere of it in water has no strong, clear peak between 0.5 and 5 eV, but rises to 78 μm² per μm³ by 5 eV. The sphere's plasmon needs ε₁ near −3.5 and a small ε₂.", "From 0.72 eV to 1.16 eV, ε₁ is negative for one polarisation and positive for another, and that is the widest of several such stretches. But to count as hyperbolic it has to be larger in size than ε₂ in both, and no such range is 0.05 eV wide. Within that stretch it comes nearest at 0.91 eV, where ε is −1.8 + 34i across c and 10 + 35i along c.", "The order of its spins splits polarisations that the structure makes alike, so its contrast between polarisations and any hyperbolic range may owe something to that order, and aren't given as values.", "The remaining notes are on the crystal's structure and ground state.", "In its magnetic order, a distortion strains the crystal by up to 1.2%, which is averaged out in the structure that is given."]}, "run_times": {"this_property": ["r²SCAN single point with independent-particle optics (10 atoms, 576 k-points, 288-point k-mesh for the optics, 152 bands, k·p interpolation between the k-points, spin-polarised): 59 s on 16 vCPUs (AMD EPYC)."]}}